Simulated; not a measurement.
{"formula": "CoSbSe", "space_group": "P2_13", "property": "Bader charges", "method": {"name": "r²SCAN, with Bader's analysis of the density", "program": "our DFT code", "known_error": "In our tests on over 100 crystals, our DFT code's and VASP's mean charges of an element differed by 0.01 e in the median, and by about 0.3 e at most, in perchlorates, where our DFT code's match a calculation with all the electrons."}, "notes": ["A Bader charge is not an oxidation state: in a salt it's usually smaller, and in an alloy it also counts how the atoms share the space.", "Our own script averages the atoms' charges, and gives any maximum of the density on a bond between two like atoms of a non-metal or metalloid to those atoms.", "The values leave out spin–orbit coupling."], "caution": "The crystal's structure or ground state is in some doubt; see the notes after the results.", "values": {"mean_charges_e": {"Co": 0.14, "Sb": 0.46, "Se": -0.6}, "mean_basin_volumes_Å3": {"Co": 12.2, "Sb": 21.1, "Se": 20.9}}, "structure": {"cell": {"a": 6.006}, "sites": [["Co", "4a", 0.2583, 0.2583, 0.2583], ["Sb", "4a", 0.6218, 0.6218, 0.6218], ["Se", "4a", 0.8751, 0.8751, 0.8751]], "relaxed_in": "r²SCAN", "starting_structure": "a calculated one from the Alexandria database"}, "ground_state": {"method": "r²SCAN", "program": "our DFT code", "energy_above_hull_meV_per_atom": 26, "magnetic_order": "none"}, "notes_on_the_results": {"notes": ["The remaining notes are on the crystal's structure and ground state.", "The crystal lies 26 meV per atom above another structure of this formula, one built by analogy with a form of CoSbS, in space group Pmn2_1.", "Without spin–orbit coupling, a narrow gap in r²SCAN of a compound of Sb, Te, Hg or Tl can be too wide as well as too narrow."]}, "run_times": {"this_property": ["Our DFT code, r²SCAN single point with Bader charges (12 atoms, 250 k-points): 27 s on 4 vCPUs (Intel Xeon)."]}}